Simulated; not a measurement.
{"formula": "K2LaPaTe4", "space_group": "P2/m", "property": "orbital make-up of the electronic states", "method": {"name": "r²SCAN+rVV10, with Löwdin's projections of the states", "program": "our DFT code", "known_error": "In our tests on 61 crystals, our DFT code and VASP agreed within 0.05 eV on a centre and 1 point on a share nine times in ten, but another choice of orbitals often changes a share by 10 to 60% of itself, and typically moves a centre by 0.1 eV, or by 0.3 for an early metal's d and 0.7 for a metal's p."}, "notes": ["Our DFT code projects the states on free atoms' orbitals, made orthogonal by Löwdin's method, and our own script averages over energy, so counts and shares are approximate.", "A shell's centre is the mean energy of the middle 80% of its filled states, over all its element's atoms, and its marks are the means around their 10% and 90% points. Its count includes its share of the bonds, so a formally empty shell has one too.", "Energies are from the Fermi level, and states are counted down to −12 eV, or −17 for K 3p, La 5d, Pa 6d, Te 5s and Te 5p. A shell may have gaps between its marks, so its centre is a mean and needn't be a level. Weight in a distant band can pull a mark far out, and the centre too.", "In reality the 5f states of Pa are much changed by spin–orbit coupling and by correlation, which are left out, so their figures are only a rough guide.", "Densities of states are of both spins, and are converged to about 5%, except beside narrow peaks and in dips. Those at the Fermi level are averaged over about 0.1 eV, so beside a steep edge they take in its tail.", "The empty d shell of K isn't projected on, though those of Ca, Sr and Ba are. So the other atoms' figures take in part of that weight, and can read up to about a fifth higher than they would beside one of those three.", "The rest of the states lies in shells that aren't named, such as most elements' outer s, or in no orbital, as between the atoms. Most metals' empty p shells aren't projected on, so their neighbours' counts and shares take in part of that weight.", "The d shells of La and Pa are wide enough to take in part of the neighbours' states, so their weight in the filled states and at the Fermi level can be too high.", "The f shell of La is empty in the free atom, so its count is mixed in from other states, and its weight in the filled states and at the Fermi level depends much on the projection.", "These states are calculated without spin–orbit coupling, which would split Te 5p.", "The remaining notes are on the crystal's structure and ground state.", "Few compounds of Pa have been made, so a missing competing phase is likelier than usual.", "A partly filled 5f shell has several states in r²SCAN, and a calculation can end in one that is up to 0.1 eV per atom above the lowest, with another gap and another ranking of the magnetic orders. In our tests, r²SCAN's volumes for metals with moments on uranium, plutonium or americium ran from 6% too small to 15% too large.", "The ground state's moments on protactinium are the spins alone, without the orbital moments that spin–orbit coupling brings. The real moments on protactinium, and their order, may be quite different, and in many such metals they vanish.", "DFT can miss strong correlation in the 5f bands of protactinium, so the real states at the Fermi level may be quite different.", "r²SCAN+rVV10 can give a metal moments that are too large, or that the real one lacks, and can choose the wrong order."], "caution": "The crystal's structure or ground state is in some doubt; see the notes after the results.", "values": {"filled_shells": {"K 3p": {"electrons_per_atom": 6.0, "centre_eV": -15.25, "lower_mark_eV": -15.3, "upper_mark_eV": -15.2}, "La 5d": {"electrons_per_atom": 1.9, "centre_eV": null, "lower_mark_eV": null, "upper_mark_eV": -1.6}, "La 4f": {"electrons_per_atom": 0.2, "centre_eV": -2.61, "lower_mark_eV": -4.8, "upper_mark_eV": -1.3}, "Pa 6d": {"electrons_per_atom": 2.4, "centre_eV": null, "lower_mark_eV": null, "upper_mark_eV": -1.4}, "Pa 5f": {"electrons_per_atom": 1.9, "centre_eV": -0.69, "lower_mark_eV": -2.9, "upper_mark_eV": -0.1}, "Te 5s": {"electrons_per_atom": 1.7, "centre_eV": -11.56, "lower_mark_eV": -11.8, "upper_mark_eV": -11.3}, "Te 5p": {"electrons_per_atom": 4.7, "centre_eV": -3.18, "lower_mark_eV": -4.2, "upper_mark_eV": -2.4}}, "states_at_the_fermi_level_per_eV_per_atom": 0.28, "mean_states_per_eV_per_atom_in_ranges_from_the_fermi_level": {"−1.5 to 0 eV": 0.17, "−0.3 to 0 eV": 0.63, "0 to 0.3 eV": 0.22, "0 to 1.5 eV": 1.83}, "shares_at_the_fermi_level_percent": {"Pa 5f": 50, "Pa 6d": 21, "La 5d": 14, "Te 5p": 7, "La 4f": 2, "the rest": 6}, "states_at_the_fermi_level_per_eV_per_atom_of_its_element": {"La 5d": 0.31, "La 4f": 0.045, "Pa 6d": 0.45, "Pa 5f": 1.1, "Te 5s": 0.002, "Te 5p": 0.038}}, "structure": {"cell": {"a": 8.01, "b": 4.542, "c": 8.557, "beta": 107.6}, "sites": [["K", "1a", 0, 0, 0], ["K", "1e", 0.5, 0.5, 0], ["La", "1f", 0, 0.5, 0.5], ["Pa", "1g", 0.5, 0, 0.5], ["Te", "2m", 0.2475, 0, 0.7214], ["Te", "2n", 0.2651, 0.5, 0.2805]], "relaxed_in": "r²SCAN+rVV10", "starting_structure": "a calculated one from the Alexandria database"}, "ground_state": {"method": "r²SCAN+rVV10", "program": "our DFT code", "energy_above_hull_meV_per_atom": 23, "magnetic_order": "antiferromagnetic", "kind_of_order_is_decided_in_this_method": false}, "notes_on_the_results": {"notes": ["Part of La 5d lies far down, among the s bands, which pull its lower mark down to −9.5 eV, and can pull its centre too, which comes out at −3.72 eV, so neither is given as a value.", "Part of Pa 6d lies far down, among the s bands, which pull its lower mark down to −10.7 eV, and can pull its centre too, which comes out at −4.06 eV, so neither is given as a value.", "Within 1.5 eV of the Fermi level the density of states, per eV and atom and averaged over about 0.1 eV, is highest (6.07) at +1.40 eV. Unaveraged, it is under 0.002, as in a gap or a very light band, from about −1.92 to −0.37 eV.", "The remaining notes are on the crystal's structure and ground state.", "The magnetic order is undecided, since the lowest states are too close to rank with confidence.", "Spin–orbit coupling takes the ground state's density of states at the Fermi level from 0.28 to 0.33 per eV per atom."]}, "run_times": {"this_property": ["Our DFT code, r²SCAN+rVV10 single point with density of states (16 atoms, 120 k-points, 540-point k-mesh for the density of states, spin-polarised): 2.3 min on 16 vCPUs (AMD EPYC)."]}}